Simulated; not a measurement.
{"formula": "Ba4SbBr3", "space_group": "P2/c", "property": "plasma frequency and Fermi velocity", "method": {"name": "r²SCAN+rVV10", "program": "The DFT code and BoltzTraP2 26.3.1", "known_error": "In our tests on 28 metals, its plasma frequencies missed the measured ones by 13% in the median and were mostly too high, most of all in the magnets Fe and FeSn, at 1.7 and 2.6 times the measured."}, "notes": ["BoltzTraP2 interpolated the bands from 5355 irreducible k-points. The sums over the Fermi surface are at 300 K, without spin–orbit coupling. The plasma frequency is Drude's, unscreened. All electrons are taken to have one mean free path λ, which isn't calculated. Correlations that make electrons heavier are left out."], "structure": {"cell": {"a": 8.161, "b": 9.51, "c": 8.303, "beta": 109.64}, "sites": [["Ba", "4g", 0.2458, 0.1226, 0.4979], ["Ba", "4g", 0.2518, 0.3785, 1.0012], ["Sb", "2e", 0, 0.8662, 0.25], ["Br", "2e", 0, 0.3762, 0.25], ["Br", "2f", 0.5, 0.126, 0.25], ["Br", "2f", 0.5, 0.6283, 0.25]], "relaxed_in": "r²SCAN+rVV10", "starting_structure": "a calculated one from the Alexandria database"}, "values": {"plasma_frequency_eV": 2.93, "rms_fermi_velocity_1e5_m_per_s": 5.16, "resistivity_times_mean_free_path_1e-16_ohm_m2": 30.9, "lowest_plasma_frequency_eV": 2.55, "highest_plasma_frequency_eV": 3.31, "resistivity_times_mean_free_path_along_best_axis_1e-16_ohm_m2": 25.3, "resistivity_times_mean_free_path_along_worst_axis_1e-16_ohm_m2": 38.5}, "ground_state": {"method": "r²SCAN+rVV10", "program": "dft", "energy_above_hull_meV_per_atom": 29, "magnetic_order": "none"}, "notes_on_the_results": {"notes": ["The plasma frequency is 3.31 eV at 9° from the normal to the bc plane, 2.88 at 9° from c and 2.55 along b, with a root mean square of 2.93. On their own k-mesh, these sums have 0.47 states per eV and atom at the Fermi level.", "The resistivity times λ is 25.3 × 10⁻¹⁶ Ω m² at 8° from the normal to the bc plane, 31.5 at 8° from c and 38.5 along b, with a harmonic mean of 30.9."]}, "run_times": {"this_property": ["r²SCAN+rVV10 single point with band energies, 12 runs (16 atoms, 72 k-points): from 32 s (bands at 46 k-points) to 5.8 min (bands at 2,677 k-points) on 16 vCPUs (Intel Xeon), summing to 25 min.", "BoltzTraP2, band interpolation and Boltzmann transport, 5 runs (16 atoms, 6 bands): from 3 s (46 irreducible k-points) to 22 s (1,991 irreducible k-points) on 4 vCPUs (AMD EPYC), summing to 35 s.", "BoltzTraP2, band interpolation and Boltzmann transport (16 atoms, 6 bands, 5,355 irreducible k-points): 88 s on 32 vCPUs (AMD EPYC).", "Together these used 7.6 vCPU-hours."]}}